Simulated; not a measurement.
{"material": "ZrGe on AlN(000-1)", "family": "contacts to nitride semiconductors", "design": {"semiconductor": "AlN", "face": "(000-1)", "contact": "ZrGe"}, "name": "ZrGe on AlN(000-1)", "semiconductor": "AlN", "semiconductor_face": "(000-1)", "contact": "ZrGe", "contact_structure": "FeB type", "contact_space_group": "Pnma", "spin": "none, so any magnetic order is left out", "terminating_element": null, "segregated_element": null, "method": "Periodic cells of alternating semiconductor and contact, each with two interfaces and its own orientation of the contact, which takes the strain. The learned potential PET-MAD chose each cell's endings and arrangement. Our DFT code then relaxed all but the semiconductor's middle in r²SCAN (PAW, 480 eV). A barrier joins r²SCAN's Fermi level to the bulk's HSE06 band edges through the electrostatic potential in that middle, with spin–orbit coupling in the valence edge. It is the named face's, and the interface energy is the mean of that face's and the opposite one's. The interface energy is against the bulk semiconductor and the strained contact, whose strain energy is the learned potential's, at the chemical potentials given, which are in the middle of any range that is left free, and against the pure element for any added atoms. That with no reservoir has each cell at the potentials that favour it least, of those that the two crystals allow. A relaxation has settled once its forces are under 0.12 eV/Å and the next step promises under 0.03 eV, or once they are under 0.35 eV/Å and two steps have gained under 0.03 eV.", "check_against_measurements": {"summary": "This method failed its comparison with measurements on such contacts. Against published electron barriers of 13 contacts on GaN and AlN, it was 1.16 eV off (root mean square), though studies of n-type and p-type layers differ by more than that among themselves. Within one study, the difference between two contacts was 1.00 eV off, which is worse than the 0.42 eV of predicting none. AlGaN₂, BN, most compounds and interface energies are unchecked. That comparison came before the search was made to favour stoichiometric faces, and a rerun of most of its cases was still worse than predicting none. The calculated gaps of GaN and AlN are 3.15 and 5.61 eV, against a measured 3.43 (Liu et al., MRS Proceedings) and 6.02 (Physical Review B 82, 075208, 2010). So these values are this method's, and aren't known to be a real contact's.", "properties": {}}, "notes": ["on this polar face the barrier is rough, as the potential's slope in the semiconductor's middle is followed in a straight line to the face", "every interface is clean and at 0 K; the search lets the outer 3 to 4 Å of each crystal mix, which for a reactive metal can take up most or all of the contact, as that may be only 11 Å thick", "the search is short and can miss the lowest arrangement, and the barriers have no image lowering or band bending", "the k-mesh is shifted to leave out the zone's centre, so states at a band's very edge aren't sampled; a negative barrier means that the Fermi level lies in the band, and its size is rough", "VASP supplied the band edges' small steps from the k-mesh to the true extrema, and the spin–orbit shift", "in choosing the cells, any more or less N than a stoichiometric face has was priced at whichever end of the semiconductor's range of chemical potentials favours it least", "the search could add or remove outer atoms, so the element that meets the contact needn't be the one that usually ends this face"], "electron_barrier_eV": 2.17, "hole_barrier_eV": 3.44, "hse06_band_gap_eV": 5.61, "interface_energy_J_per_m2": 2.33, "interface_energy_with_no_reservoir_J_per_m2": 2.61, "values_are": "means over the cells", "cells_without_a_result": 0, "barrier_standard_error_eV": 0.55, "barrier_standard_error_is": "from these cells' scatter", "chemical_potentials_against_the_elements_eV": {"Al": -1.63, "N": -1.63, "Zr": -0.88, "Ge": -0.88}, "cells": [{"contact_face": "(100)", "contact_strains_percent": [5.9, -0.6], "area_angstrom2": 66.8, "formula": "Al72Ge21N72Zr24", "electron_barrier_eV": 1.62, "hole_barrier_eV": 3.99, "interface_energy_J_per_m2": 2.23, "rough_electron_barrier_at_the_opposite_face_eV": 2.45, "k_mesh": [6, 2, 1], "largest_force_eV_per_angstrom": 0.117, "relaxation_settled": true, "thickest_mixed_layer_angstrom": 0.0, "contact_atoms": 45, "contact_atoms_over_3.6_angstrom_from_the_semiconductors": 31, "structure_from_the_learned_potential": {"lattice_angstrom": [[4.659, 2.69, 0.0], [-6.212, 10.759, 0.0], [2.377, -2.761, 36.37]], "species": ["Ge", "Ge", "Ge", "Zr", "Zr", "Zr", "Zr", "Zr", "Zr", "Ge", "Ge", "Ge", "Al", "Al", "Al", "Al", "Al", "Al", "Al", "Al", "N", "N", "N", "N", "N", "N", "N", "N", "Al", "Al", "Al", "Al", "Al", "Al", "Al", "Al", "N", "N", "N", "N", "N", "N", "N", "N", "Al", "Al", "Al", "Al", "Al", "Al", "Al", "Al", "N", "N", "N", "N", "N", "N", "N", "N", "Al", "Al", "Al", "Al", "Al", "Al", "Al", "Al", "N", "N", "N", "N", "N", "N", "N", "N", "Al", "Al", "Al", "Al", "Al", "Al", "Al", "Al", "N", "N", "N", "N", "N", "N", "N", "N", "Al", "Al", "Al", "Al", "Al", "Al", "Al", "Al", "N", "N", "N", "N", "N", "N", "N", "N", "Al", "Al", "Al", "Al", "Al", "Al", "Al", "Al", "N", "N", "N", "N", "N", "N", "N", "N", "Al", "Al", "Al", "Al", "Al", "Al", "Al", "Al", "N", "N", "N", "N", "N", "N", "N", "N", "Al", "Al", "Al", "Al", "Al", "Al", "Al", "Al", "N", "N", "N", "N", "N", "N", "N", "N", "Zr", "Zr", "Zr", "Zr", "Zr", "Zr", "Ge", "Ge", "Ge", "Ge", "Ge", "Ge", "Zr", "Zr", "Zr", "Zr", "Zr", "Zr", "Ge", "Ge", "Ge", "Ge", "Ge", "Ge", "Zr", "Zr", "Zr", "Zr", "Zr", "Zr", "Ge", "Ge", "Ge"], "cartesian_positions_angstrom": [[0.25, 7.279, -15.07], [-1.693, 10.862, -15.015], [2.415, 3.777, -15.031], [-1.997, 5.972, -14.32], [-3.956, 9.619, -14.264], [0.202, 2.452, -14.27], [-2.561, 12.813, -13.301], [-0.585, 9.094, -13.226], [1.436, 5.633, -13.244], [-0.867, 4.267, -12.453], [-2.923, 7.782, -12.44], [-4.85, 11.498, -12.386], [-3.089, 5.396, -10.371], [-4.605, 8.061, -10.296], [-1.529, 2.739, -10.299], [-0.022, 5.327, -10.249], [-1.608, 8.068, -10.242], [-3.145, 10.798, -10.213], [1.57, 2.639, -10.204], [-6.152, 10.791, -10.224], [-1.534, 11.652, -9.741], [3.116, 3.604, -9.74], [1.53, 6.282, -9.745], [-0.011, 8.942, -9.737], [-1.562, 6.264, -9.681], [-3.125, 9.022, -9.626], [0.041, 3.54, -9.622], [1.572, 0.908, -9.51], [1.545, 6.279, -7.774], [-0.003, 8.957, -7.77], [-1.546, 11.652, -7.749], [3.108, 3.594, -7.748], [-1.56, 6.27, -7.754], [-3.11, 8.979, -7.717], [0.011, 3.576, -7.714], [1.563, 0.902, -7.637], [1.546, 8.064, -7.202], [3.097, 5.383, -7.195], [-0.002, 10.749, -7.195], [-1.553, 8.065, -7.196], [-0.0, 5.381, -7.196], [-1.565, 13.441, -7.174], [-3.082, 10.762, -7.147], [1.57, 2.707, -7.147], [-4.658, 8.063, -5.265], [-3.093, 10.756, -5.241], [1.55, 8.067, -5.272], [-1.549, 8.065, -5.27], [3.101, 5.382, -5.265], [-0.0, 5.384, -5.269], [-0.006, -0.005, -5.251], [1.558, 2.701, -5.241], [-1.545, 11.655, -4.683], [1.554, 0.896, -4.696], [-0.0, 8.962, -4.695], [-3.105, 8.958, -4.694], [1.55, 6.277, -4.694], [-1.556, 6.273, -4.699], [3.11, 3.593, -4.683], [-0.005, 3.59, -4.695], [-1.553, 11.656, -2.781], [1.553, 0.897, -2.781], [0.0, 8.966, -2.781], [-3.106, 8.966, -2.781], [1.553, 6.276, -2.781], [-1.553, 6.276, -2.781], [3.106, 3.586, -2.781], [0.0, 3.586, -2.781], [-4.659, 8.069, -2.193], [-3.106, 10.759, -2.193], [1.553, 8.069, -2.193], [-1.553, 8.069, -2.193], [3.106, 5.38, -2.193], [0.0, 5.38, -2.193], [0.0, 0.0, -2.193], [1.553, 2.69, -2.193], [-4.659, 8.069, -0.294], [-3.106, 10.759, -0.294], [1.553, 8.069, -0.294], [-1.553, 8.069, -0.294], [3.106, 5.38, -0.294], [0.0, 5.38, -0.294], [0.0, 0.0, -0.294], [1.553, 2.69, -0.294], [-1.553, 11.656, 0.294], [1.553, 0.897, 0.294], [0.0, 8.966, 0.294], [-3.106, 8.966, 0.294], [1.553, 6.276, 0.294], [-1.553, 6.276, 0.294], [3.106, 3.586, 0.294], [0.0, 3.586, 0.294], [-1.553, 11.656, 2.193], [1.553, 0.897, 2.193], [0.0, 8.966, 2.193], [-3.106, 8.966, 2.193], [1.553, 6.276, 2.193], [-1.553, 6.276, 2.193], [3.106, 3.586, 2.193], [0.0, 3.586, 2.193], [-4.659, 8.069, 2.781], [-3.106, 10.759, 2.781], [1.553, 8.069, 2.781], [-1.553, 8.069, 2.781], [3.106, 5.38, 2.781], [0.0, 5.38, 2.781], [0.0, 0.0, 2.781], [1.553, 2.69, 2.781], [-4.654, 8.077, 4.669], [-3.097, 10.764, 4.672], [1.548, 8.071, 4.664], [-1.555, 8.072, 4.668], [3.105, 5.374, 4.664], [-0.011, 5.373, 4.665], [0.01, 0.0, 4.669], [1.554, 2.686, 4.668], [-1.545, 11.66, 5.306], [1.562, 0.893, 5.302], [-0.006, 8.976, 5.28], [-3.104, 8.976, 5.302], [1.544, 6.27, 5.255], [-1.563, 6.281, 5.285], [3.112, 3.575, 5.281], [-0.001, 3.575, 5.285], [1.512, 6.253, 7.115], [-0.007, 8.979, 7.15], [3.113, 3.574, 7.151], [-0.012, 3.568, 7.166], [-1.575, 6.276, 7.166], [-3.087, 8.988, 7.183], [-1.525, 11.672, 7.186], [-4.632, 11.662, 7.184], [3.062, 5.363, 7.744], [1.517, 8.04, 7.744], [-0.032, 5.361, 7.754], [-1.545, 8.087, 7.803], [1.571, 2.688, 7.804], [-4.631, 8.082, 7.824], [0.024, 0.018, 7.826], [-3.069, 10.78, 7.845], [2.967, 5.365, 9.59], [1.472, 7.957, 9.591], [-0.11, 5.316, 9.627], [1.581, 2.728, 9.674], [-1.504, 8.076, 9.674], [-4.59, 8.066, 9.691], [0.031, 0.059, 9.692], [-2.99, 10.826, 9.718], [-0.078, 3.514, 10.185], [-1.654, 6.245, 10.183], [1.417, 6.198, 10.311], [-1.446, 11.716, 10.414], [0.037, 8.987, 10.395], [3.141, 3.608, 10.394], [-4.587, 11.694, 10.425], [-3.035, 9.009, 10.426], [-4.6, 9.894, 12.012], [-2.773, 6.62, 11.99], [-0.32, 2.356, 11.989], [-1.389, 9.585, 12.413], [2.938, 2.07, 12.417], [0.969, 5.938, 12.533], [-1.36, 4.596, 13.383], [0.764, 0.894, 13.847], [-3.486, 8.291, 13.848], [0.475, 8.148, 14.11], [2.629, 4.402, 14.114], [-1.468, 11.705, 14.257], [-3.618, 10.465, 15.372], [0.394, 3.277, 15.175], [-1.61, 6.778, 15.179], [-0.279, 9.975, 16.156], [3.816, 2.823, 16.159], [1.789, 6.414, 15.997], [-2.649, 8.559, 17.151], [1.396, 1.476, 17.149], [-0.656, 4.994, 17.088], [-2.243, 11.241, 17.805], [1.802, 4.074, 17.706], [-0.204, 7.612, 17.708], [-4.675, 9.841, 18.678], [-0.636, 2.649, 18.667], [-2.654, 6.215, 18.663], [-1.269, 9.387, 19.679], [2.788, 2.223, 19.65], [0.699, 5.794, 19.639], [-3.543, 8.104, 20.539], [0.538, 0.89, 20.54], [-1.565, 4.498, 20.552]]}, "structure_relaxed_in_r2scan": {"lattice_angstrom": [[4.659, 2.69, 0.0], [-6.212, 10.759, 0.0], [2.386, -2.764, 36.321]], "species": ["Ge", "Ge", "Ge", "Zr", "Zr", "Zr", "Zr", "Zr", "Zr", "Ge", "Ge", "Ge", "Al", "Al", "Al", "Al", "Al", "Al", "Al", "Al", "N", "N", "N", "N", "N", "N", "N", "N", "Al", "Al", "Al", "Al", "Al", "Al", "Al", "Al", "N", "N", "N", "N", "N", "N", "N", "N", "Al", "Al", "Al", "Al", "Al", "Al", "Al", "Al", "N", "N", "N", "N", "N", "N", "N", "N", "Al", "Al", "Al", "Al", "Al", "Al", "Al", "Al", "N", "N", "N", "N", "N", "N", "N", "N", "Al", "Al", "Al", "Al", "Al", "Al", "Al", "Al", "N", "N", "N", "N", "N", "N", "N", "N", "Al", "Al", "Al", "Al", "Al", "Al", "Al", "Al", "N", "N", "N", "N", "N", "N", "N", "N", "Al", "Al", "Al", "Al", "Al", "Al", "Al", "Al", "N", "N", "N", "N", "N", "N", "N", "N", "Al", "Al", "Al", "Al", "Al", "Al", "Al", "Al", "N", "N", "N", "N", "N", "N", "N", "N", "Al", "Al", "Al", "Al", "Al", "Al", "Al", "Al", "N", "N", "N", "N", "N", "N", "N", "N", "Zr", "Zr", "Zr", "Zr", "Zr", "Zr", "Ge", "Ge", "Ge", "Ge", "Ge", "Ge", "Zr", "Zr", "Zr", "Zr", "Zr", "Zr", "Ge", "Ge", "Ge", "Ge", "Ge", "Ge", "Zr", "Zr", "Zr", "Zr", "Zr", "Zr", "Ge", "Ge", "Ge"], "cartesian_positions_angstrom": [[0.268, 7.296, -15.07], [-1.71, 10.9, -15.018], [2.424, 3.762, -15.018], [-1.983, 5.992, -14.27], [-3.961, 9.622, -14.223], [0.192, 2.456, -14.218], [-2.588, 12.801, -13.234], [-0.561, 9.132, -13.222], [1.455, 5.654, -13.234], [-0.829, 4.307, -12.44], [-2.865, 7.826, -12.432], [-4.887, 11.479, -12.394], [-3.085, 5.393, -10.409], [-4.609, 8.063, -10.324], [-1.533, 2.738, -10.319], [-0.009, 5.336, -10.26], [-1.595, 8.076, -10.252], [-3.139, 10.809, -10.28], [1.579, 2.638, -10.278], [-6.176, 10.776, -10.244], [-1.532, 11.644, -9.712], [3.11, 3.609, -9.717], [1.541, 6.289, -9.715], [0.004, 8.95, -9.718], [-1.559, 6.268, -9.676], [-3.127, 9.027, -9.631], [0.044, 3.538, -9.627], [1.561, 0.903, -9.534], [1.547, 6.282, -7.793], [0.002, 8.958, -7.794], [-1.548, 11.648, -7.778], [3.102, 3.594, -7.779], [-1.561, 6.269, -7.782], [-3.114, 8.984, -7.75], [0.013, 3.571, -7.747], [1.559, 0.9, -7.684], [1.548, 8.066, -7.184], [3.098, 5.383, -7.18], [-0.001, 10.75, -7.18], [-1.554, 8.068, -7.188], [-0.0, 5.379, -7.185], [-1.566, 13.441, -7.168], [-3.089, 10.764, -7.14], [1.567, 2.702, -7.139], [-4.659, 8.064, -5.277], [-3.097, 10.758, -5.256], [1.551, 8.068, -5.282], [-1.551, 8.067, -5.284], [3.102, 5.381, -5.277], [-0.001, 5.382, -5.282], [-0.008, -0.004, -5.268], [1.557, 2.698, -5.255], [-1.547, 11.655, -4.671], [1.552, 0.896, -4.679], [-0.001, 8.963, -4.681], [-3.105, 8.96, -4.68], [1.551, 6.277, -4.681], [-1.555, 6.275, -4.684], [3.109, 3.592, -4.67], [-0.004, 3.59, -4.68], [-1.553, 11.656, -2.781], [1.553, 0.897, -2.781], [0.0, 8.966, -2.781], [-3.106, 8.966, -2.781], [1.553, 6.276, -2.781], [-1.553, 6.276, -2.781], [3.106, 3.586, -2.781], [0.0, 3.586, -2.781], [-4.659, 8.069, -2.193], [-3.106, 10.759, -2.193], [1.553, 8.069, -2.193], [-1.553, 8.069, -2.193], [3.106, 5.38, -2.193], [0.0, 5.38, -2.193], [0.0, 0.0, -2.193], [1.553, 2.69, -2.193], [-4.659, 8.069, -0.294], [-3.106, 10.759, -0.294], [1.553, 8.069, -0.294], [-1.553, 8.069, -0.294], [3.106, 5.38, -0.294], [0.0, 5.38, -0.294], [0.0, 0.0, -0.294], [1.553, 2.69, -0.294], [-1.553, 11.656, 0.294], [1.553, 0.897, 0.294], [0.0, 8.966, 0.294], [-3.106, 8.966, 0.294], [1.553, 6.276, 0.294], [-1.553, 6.276, 0.294], [3.106, 3.586, 0.294], [0.0, 3.586, 0.294], [-1.553, 11.656, 2.193], [1.553, 0.897, 2.193], [0.0, 8.966, 2.193], [-3.106, 8.966, 2.193], [1.553, 6.276, 2.193], [-1.553, 6.276, 2.193], [3.106, 3.586, 2.193], [0.0, 3.586, 2.193], [-4.659, 8.069, 2.781], [-3.106, 10.759, 2.781], [1.553, 8.069, 2.781], [-1.553, 8.069, 2.781], [3.106, 5.38, 2.781], [0.0, 5.38, 2.781], [0.0, 0.0, 2.781], [1.553, 2.69, 2.781], [-4.653, 8.078, 4.68], [-3.096, 10.765, 4.682], [1.548, 8.071, 4.676], [-1.555, 8.071, 4.678], [3.105, 5.374, 4.676], [-0.013, 5.372, 4.678], [0.01, 0.001, 4.681], [1.554, 2.686, 4.678], [-1.544, 11.661, 5.29], [1.565, 0.895, 5.285], [-0.005, 8.976, 5.263], [-3.101, 8.977, 5.284], [1.544, 6.271, 5.24], [-1.562, 6.282, 5.273], [3.112, 3.577, 5.264], [0.0, 3.575, 5.274], [1.512, 6.252, 7.122], [-0.007, 8.978, 7.153], [3.113, 3.574, 7.154], [-0.01, 3.568, 7.182], [-1.574, 6.276, 7.181], [-3.082, 8.989, 7.187], [-1.522, 11.674, 7.194], [-4.627, 11.664, 7.188], [3.063, 5.362, 7.713], [1.516, 8.041, 7.712], [-0.03, 5.362, 7.727], [-1.543, 8.086, 7.777], [1.572, 2.69, 7.779], [-4.624, 8.079, 7.782], [0.026, 0.024, 7.784], [-3.068, 10.78, 7.813], [2.966, 5.359, 9.584], [1.466, 7.958, 9.583], [-0.106, 5.319, 9.636], [1.573, 2.725, 9.688], [-1.511, 8.069, 9.684], [-4.581, 8.07, 9.677], [0.038, 0.066, 9.68], [-2.987, 10.828, 9.723], [-0.084, 3.516, 10.131], [-1.656, 6.24, 10.13], [1.421, 6.201, 10.256], [-1.43, 11.724, 10.319], [0.033, 8.99, 10.341], [3.143, 3.603, 10.343], [-4.583, 11.688, 10.36], [-3.038, 9.014, 10.36], [-4.594, 9.899, 11.993], [-2.751, 6.557, 11.993], [-0.36, 2.418, 11.996], [-1.4, 9.54, 12.384], [2.889, 2.091, 12.395], [0.992, 5.949, 12.556], [-1.338, 4.613, 13.462], [0.687, 0.862, 13.805], [-3.558, 8.243, 13.803], [0.469, 8.124, 14.14], [2.607, 4.412, 14.148], [-1.538, 11.666, 14.229], [-3.703, 10.416, 15.353], [0.386, 3.239, 15.199], [-1.657, 6.792, 15.195], [-0.322, 9.967, 16.148], [3.799, 2.8, 16.15], [1.77, 6.404, 16.007], [-2.707, 8.556, 17.149], [1.38, 1.439, 17.148], [-0.67, 4.998, 17.086], [-2.272, 11.229, 17.771], [1.814, 4.079, 17.707], [-0.211, 7.619, 17.703], [-4.691, 9.836, 18.686], [-0.605, 2.663, 18.678], [-2.646, 6.231, 18.677], [-1.302, 9.387, 19.648], [2.804, 2.218, 19.63], [0.7, 5.807, 19.621], [-3.57, 8.093, 20.556], [0.546, 0.9, 20.541], [-1.557, 4.501, 20.545]]}}, {"contact_face": "(001)", "contact_strains_percent": [5.0, 0.2], "area_angstrom2": 58.5, "formula": "Al63Ge18N63Zr20", "electron_barrier_eV": 2.73, "hole_barrier_eV": 2.88, "interface_energy_J_per_m2": 2.43, "rough_electron_barrier_at_the_opposite_face_eV": 2.1, "k_mesh": [4, 4, 1], "largest_force_eV_per_angstrom": 0.105, "relaxation_settled": true, "thickest_mixed_layer_angstrom": 0.0, "contact_atoms": 38, "contact_atoms_over_3.6_angstrom_from_the_semiconductors": 25, "structure_from_the_learned_potential": {"lattice_angstrom": [[6.212, 5.38, 0.0], [-7.765, 2.69, 0.0], [-1.449, -2.49, 35.965]], "species": ["Ge", "Ge", "Zr", "Zr", "Zr", "Zr", "Ge", "Ge", "Zr", "Zr", "Ge", "Ge", "Al", "Al", "Al", "Al", "Al", "Al", "Al", "N", "N", "N", "N", "N", "N", "N", "Al", "Al", "Al", "Al", "Al", "Al", "Al", "N", "N", "N", "N", "N", "N", "N", "Al", "Al", "Al", "Al", "Al", "Al", "Al", "N", "N", "N", "N", "N", "N", "N", "Al", "Al", "Al", "Al", "Al", "Al", "Al", "N", "N", "N", "N", "N", "N", "N", "Al", "Al", "Al", "Al", "Al", "Al", "Al", "N", "N", "N", "N", "N", "N", "N", "Al", "Al", "Al", "Al", "Al", "Al", "Al", "N", "N", "N", "N", "N", "N", "N", "Al", "Al", "Al", "Al", "Al", "Al", "Al", "N", "N", "N", "N", "N", "N", "N", "Al", "Al", "Al", "Al", "Al", "Al", "Al", "N", "N", "N", "N", "N", "N", "N", "Al", "Al", "Al", "Al", "Al", "Al", "Al", "N", "N", "N", "N", "N", "N", "N", "Zr", "Zr", "Zr", "Zr", "Ge", "Ge", "Ge", "Zr", "Ge", "Zr", "Ge", "Ge", "Zr", "Zr", "Zr", "Zr", "Ge", "Ge", "Ge", "Ge", "Zr", "Zr", "Zr", "Zr", "Ge", "Ge"], "cartesian_positions_angstrom": [[-6.99, 3.03, -15.242], [-3.862, 5.734, -15.179], [1.064, 3.18, -15.093], [4.186, 5.83, -15.053], [0.866, 6.519, -13.616], [-2.128, 3.84, -13.592], [-4.844, 3.827, -13.236], [-1.861, 6.623, -12.892], [0.239, 1.26, -12.693], [3.158, 3.826, -12.597], [0.416, 4.022, -12.484], [-2.74, 1.28, -12.493], [-3.044, 5.357, -10.331], [-4.649, 2.668, -10.35], [-1.535, 2.653, -10.27], [1.478, 2.746, -10.276], [0.026, 5.346, -10.202], [-1.588, 8.008, -10.143], [3.13, 5.489, -10.178], [3.123, 3.609, -9.833], [-6.217, 3.596, -9.793], [-3.113, 3.573, -9.735], [-1.532, 6.226, -9.651], [1.533, 6.301, -9.63], [-0.04, 3.584, -9.561], [-1.516, 0.905, -9.553], [3.11, 3.586, -7.786], [-6.203, 3.59, -7.774], [-3.107, 3.583, -7.768], [-1.546, 6.256, -7.717], [1.542, 6.286, -7.712], [-0.015, 3.584, -7.68], [-1.543, 0.909, -7.671], [-3.118, 5.378, -7.208], [1.57, 2.685, -7.208], [3.101, 5.365, -7.194], [-4.66, 2.704, -7.195], [-7.741, 2.682, -7.187], [0.003, 5.382, -7.147], [-1.574, 2.7, -7.14], [-4.658, 2.698, -5.265], [-3.112, 5.379, -5.27], [-1.562, 2.695, -5.239], [0.002, 5.381, -5.242], [0.012, -0.002, -5.258], [1.562, 2.685, -5.268], [3.103, 5.371, -5.261], [-6.209, 3.587, -4.692], [3.106, 3.583, -4.694], [-3.112, 3.593, -4.687], [-1.559, 6.274, -4.695], [-1.552, 0.89, -4.701], [0.006, 3.581, -4.695], [1.557, 6.282, -4.696], [-6.212, 3.586, -2.781], [3.106, 3.586, -2.781], [-3.106, 3.586, -2.781], [-1.553, 6.276, -2.781], [-1.553, 0.897, -2.781], [0.0, 3.586, -2.781], [1.553, 6.276, -2.781], [-4.659, 2.69, -2.193], [-3.106, 5.38, -2.193], [-1.553, 2.69, -2.193], [0.0, 5.38, -2.193], [0.0, 0.0, -2.193], [1.553, 2.69, -2.193], [3.106, 5.38, -2.193], [-4.659, 2.69, -0.294], [-3.106, 5.38, -0.294], [-1.553, 2.69, -0.294], [0.0, 5.38, -0.294], [0.0, 0.0, -0.294], [1.553, 2.69, -0.294], [3.106, 5.38, -0.294], [-6.212, 3.586, 0.294], [3.106, 3.586, 0.294], [-3.106, 3.586, 0.294], [-1.553, 6.276, 0.294], [-1.553, 0.897, 0.294], [0.0, 3.586, 0.294], [1.553, 6.276, 0.294], [-6.212, 3.586, 2.193], [3.106, 3.586, 2.193], [-3.106, 3.586, 2.193], [-1.553, 6.276, 2.193], [-1.553, 0.897, 2.193], [0.0, 3.586, 2.193], [1.553, 6.276, 2.193], [-4.659, 2.69, 2.781], [-3.106, 5.38, 2.781], [-1.553, 2.69, 2.781], [0.0, 5.38, 2.781], [0.0, 0.0, 2.781], [1.553, 2.69, 2.781], [3.106, 5.38, 2.781], [-4.653, 2.69, 4.674], [-3.102, 5.373, 4.675], [-1.547, 2.696, 4.675], [-0.007, 5.381, 4.671], [-0.003, -0.004, 4.67], [1.552, 2.695, 4.67], [3.107, 5.378, 4.675], [-6.216, 3.588, 5.259], [3.111, 3.578, 5.275], [-3.098, 3.583, 5.299], [-1.558, 6.274, 5.3], [-1.55, 0.903, 5.274], [0.003, 3.595, 5.298], [1.544, 6.272, 5.268], [-6.224, 3.59, 7.124], [1.527, 6.264, 7.144], [-1.547, 0.916, 7.153], [3.121, 3.567, 7.155], [0.008, 3.608, 7.194], [-3.084, 3.58, 7.196], [-1.566, 6.27, 7.197], [3.102, 5.379, 7.702], [-4.679, 2.684, 7.726], [1.564, 2.677, 7.769], [-0.001, 0.014, 7.771], [-1.517, 2.689, 7.823], [-3.112, 5.365, 7.83], [-0.014, 5.401, 7.842], [3.106, 5.354, 9.54], [-4.725, 2.692, 9.56], [1.57, 2.658, 9.634], [0.0, 0.031, 9.637], [-1.427, 2.712, 9.728], [-3.131, 5.311, 9.746], [-0.048, 5.442, 9.769], [-3.11, 3.45, 10.239], [3.088, 3.633, 10.292], [-6.21, 3.566, 10.337], [1.612, 6.264, 10.306], [-1.619, 0.847, 10.313], [0.135, 3.657, 10.351], [-1.657, 6.35, 10.348], [-3.346, 1.945, 11.798], [1.719, 4.135, 12.065], [4.972, 4.626, 12.108], [-6.172, 3.638, 12.62], [-0.873, 1.934, 12.894], [-3.953, 5.034, 12.944], [3.142, 5.812, 14.17], [0.398, 6.177, 14.399], [0.263, 3.384, 14.447], [-2.693, 3.282, 14.585], [-5.424, 3.268, 15.462], [-2.246, 6.031, 15.131], [-0.468, 0.681, 15.507], [2.777, 3.351, 15.498], [-3.662, 1.276, 16.96], [-0.529, 4.01, 17.019], [-0.292, 6.803, 17.101], [-3.346, 4.103, 17.2], [-1.05, 1.44, 18.095], [2.081, 4.093, 18.082], [-5.997, 3.988, 18.221], [-2.869, 6.703, 18.177], [0.39, 6.084, 19.698], [-2.722, 3.353, 19.747], [3.2, 5.92, 19.791], [0.113, 3.281, 19.799]]}, "structure_relaxed_in_r2scan": {"lattice_angstrom": [[6.212, 5.38, 0.0], [-7.765, 2.69, 0.0], [-1.463, -2.495, 35.954]], "species": ["Ge", "Ge", "Zr", "Zr", "Zr", "Zr", "Ge", "Ge", "Zr", "Zr", "Ge", "Ge", "Al", "Al", "Al", "Al", "Al", "Al", "Al", "N", "N", "N", "N", "N", "N", "N", "Al", "Al", "Al", "Al", "Al", "Al", "Al", "N", "N", "N", "N", "N", "N", "N", "Al", "Al", "Al", "Al", "Al", "Al", "Al", "N", "N", "N", "N", "N", "N", "N", "Al", "Al", "Al", "Al", "Al", "Al", "Al", "N", "N", "N", "N", "N", "N", "N", "Al", "Al", "Al", "Al", "Al", "Al", "Al", "N", "N", "N", "N", "N", "N", "N", "Al", "Al", "Al", "Al", "Al", "Al", "Al", "N", "N", "N", "N", "N", "N", "N", "Al", "Al", "Al", "Al", "Al", "Al", "Al", "N", "N", "N", "N", "N", "N", "N", "Al", "Al", "Al", "Al", "Al", "Al", "Al", "N", "N", "N", "N", "N", "N", "N", "Al", "Al", "Al", "Al", "Al", "Al", "Al", "N", "N", "N", "N", "N", "N", "N", "Zr", "Zr", "Zr", "Zr", "Ge", "Ge", "Ge", "Zr", "Ge", "Zr", "Ge", "Ge", "Zr", "Zr", "Zr", "Zr", "Ge", "Ge", "Ge", "Ge", "Zr", "Zr", "Zr", "Zr", "Ge", "Ge"], "cartesian_positions_angstrom": [[-7.009, 3.084, -15.311], [-3.878, 5.799, -15.189], [1.072, 3.225, -15.137], [4.15, 5.899, -15.123], [0.875, 6.557, -13.582], [-2.16, 3.897, -13.548], [-4.884, 3.842, -13.136], [-1.885, 6.682, -13.092], [0.185, 1.313, -12.783], [3.148, 3.812, -12.622], [0.402, 4.038, -12.514], [-2.716, 1.243, -12.543], [-3.046, 5.336, -10.358], [-4.672, 2.673, -10.368], [-1.524, 2.645, -10.305], [1.467, 2.7, -10.275], [0.021, 5.354, -10.25], [-1.567, 8.061, -10.24], [3.13, 5.497, -10.209], [3.113, 3.604, -9.838], [-6.188, 3.59, -9.675], [-3.106, 3.559, -9.731], [-1.539, 6.256, -9.686], [1.533, 6.297, -9.642], [-0.035, 3.592, -9.571], [-1.525, 0.9, -9.548], [3.108, 3.586, -7.82], [-6.2, 3.585, -7.767], [-3.105, 3.577, -7.798], [-1.548, 6.272, -7.77], [1.542, 6.288, -7.744], [-0.014, 3.589, -7.708], [-1.541, 0.904, -7.693], [-3.115, 5.38, -7.214], [1.568, 2.693, -7.188], [3.097, 5.363, -7.185], [-4.65, 2.698, -7.169], [-7.746, 2.682, -7.16], [-0.003, 5.389, -7.152], [-1.569, 2.7, -7.136], [-4.654, 2.695, -5.27], [-3.11, 5.381, -5.29], [-1.56, 2.696, -5.251], [-0.001, 5.385, -5.259], [0.008, -0.005, -5.263], [1.562, 2.69, -5.276], [3.102, 5.37, -5.273], [-6.209, 3.588, -4.682], [3.109, 3.584, -4.684], [-3.109, 3.596, -4.678], [-1.559, 6.272, -4.682], [-1.555, 0.893, -4.688], [0.006, 3.585, -4.684], [1.556, 6.279, -4.683], [-6.212, 3.586, -2.781], [3.106, 3.586, -2.781], [-3.106, 3.586, -2.781], [-1.553, 6.276, -2.781], [-1.553, 0.897, -2.781], [0.0, 3.586, -2.781], [1.553, 6.276, -2.781], [-4.659, 2.69, -2.193], [-3.106, 5.38, -2.193], [-1.553, 2.69, -2.193], [0.0, 5.38, -2.193], [0.0, 0.0, -2.193], [1.553, 2.69, -2.193], [3.106, 5.38, -2.193], [-4.659, 2.69, -0.294], [-3.106, 5.38, -0.294], [-1.553, 2.69, -0.294], [0.0, 5.38, -0.294], [0.0, 0.0, -0.294], [1.553, 2.69, -0.294], [3.106, 5.38, -0.294], [-6.212, 3.586, 0.294], [3.106, 3.586, 0.294], [-3.106, 3.586, 0.294], [-1.553, 6.276, 0.294], [-1.553, 0.897, 0.294], [0.0, 3.586, 0.294], [1.553, 6.276, 0.294], [-6.212, 3.586, 2.193], [3.106, 3.586, 2.193], [-3.106, 3.586, 2.193], [-1.553, 6.276, 2.193], [-1.553, 0.897, 2.193], [0.0, 3.586, 2.193], [1.553, 6.276, 2.193], [-4.659, 2.69, 2.781], [-3.106, 5.38, 2.781], [-1.553, 2.69, 2.781], [0.0, 5.38, 2.781], [0.0, 0.0, 2.781], [1.553, 2.69, 2.781], [3.106, 5.38, 2.781], [-4.653, 2.691, 4.683], [-3.103, 5.372, 4.686], [-1.547, 2.696, 4.686], [-0.009, 5.381, 4.682], [-0.004, -0.005, 4.679], [1.55, 2.696, 4.681], [3.106, 5.378, 4.687], [-6.215, 3.588, 5.241], [3.111, 3.578, 5.262], [-3.098, 3.582, 5.287], [-1.559, 6.274, 5.286], [-1.55, 0.904, 5.259], [0.002, 3.596, 5.286], [1.543, 6.274, 5.255], [-6.221, 3.592, 7.121], [1.526, 6.266, 7.148], [-1.549, 0.916, 7.156], [3.12, 3.567, 7.161], [0.006, 3.608, 7.203], [-3.084, 3.578, 7.205], [-1.568, 6.267, 7.2], [3.1, 5.381, 7.676], [-4.682, 2.684, 7.703], [1.563, 2.675, 7.738], [0.003, 0.014, 7.733], [-1.52, 2.686, 7.796], [-3.114, 5.363, 7.8], [-0.012, 5.403, 7.809], [3.113, 5.352, 9.533], [-4.702, 2.697, 9.558], [1.562, 2.683, 9.627], [-0.0, 0.016, 9.608], [-1.457, 2.715, 9.736], [-3.124, 5.312, 9.75], [-0.053, 5.426, 9.77], [-3.126, 3.463, 10.216], [3.09, 3.628, 10.226], [-6.212, 3.575, 10.29], [1.607, 6.266, 10.258], [-1.6, 0.844, 10.247], [0.11, 3.64, 10.298], [-1.638, 6.348, 10.31], [-3.393, 1.84, 11.837], [1.773, 4.188, 12.096], [4.972, 4.693, 12.079], [-6.144, 3.701, 12.482], [-0.92, 1.915, 12.947], [-3.994, 5.172, 13.017], [3.201, 5.907, 14.26], [0.458, 6.242, 14.359], [0.237, 3.459, 14.418], [-2.701, 3.382, 14.529], [-5.392, 3.347, 15.399], [-2.241, 6.113, 15.09], [-0.424, 0.738, 15.524], [2.735, 3.449, 15.543], [-3.602, 1.37, 16.985], [-0.525, 4.104, 17.025], [-0.229, 6.904, 17.095], [-3.334, 4.184, 17.179], [-1.013, 1.501, 18.094], [2.085, 4.193, 18.091], [-5.985, 4.108, 18.205], [-2.865, 6.786, 18.103], [0.383, 6.122, 19.705], [-2.74, 3.38, 19.721], [3.165, 5.998, 19.802], [0.047, 3.328, 19.8]]}}], "notes_on_the_results": {"notes": ["the search could add or remove atoms at the chemical potentials given, as if from a reservoir, and the interface energy includes what that gained; had the two crystals been their only source, with pure elements left over, the same cells would give 2.61 J/m², or less if those elements reacted in turn"]}, "run_times": ["structure search with the learned potential PET-MAD, 2 runs (164 to 189 atoms): 761 to 846 s each on 16 vCPUs (AMD EPYC).", "r²SCAN relaxation in our DFT code, 2 runs (164 to 189 atoms): 194 to 527 s each on 16 vCPUs (Intel Xeon).", "r²SCAN single point in our DFT code (189 atoms): 635 s on 16 vCPUs (Intel Xeon).", "r²SCAN single point in our DFT code (164 atoms): 113 s on 16 vCPUs (Intel Xeon)."]}